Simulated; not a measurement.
{"formula": "Rb2WO4", "space_group": "C2/m", "property": "band gap", "method": {"name": "HSE06, without phonons or spin–orbit coupling, but for the values that name the coupling", "program": "dft"}, "notes": ["The change that spin–orbit coupling makes to the gap is from HSE06 made self-consistent with it.", "Coordinates of k are in the reciprocal axes of the conventional cell."], "structure": {"cell": {"a": 12.874, "b": 6.27, "c": 7.874, "beta": 115.82}, "sites": [["Rb", "4i", 0.0104, 0, 0.2368], ["Rb", "4i", 0.3444, 0, 0.2553], ["W", "4i", 0.3257, 0, 0.7774], ["O", "4i", 0.1746, 0, 0.6258], ["O", "4i", 0.4097, 0, 0.6472], ["O", "8j", 0.1421, 0.2681, 0.0782]], "relaxed_in": "r²SCAN", "starting_structure": "a measured one from the Crystallography Open Database"}, "values": {"band_gap_eV": 6.17, "gap_type": "indirect", "valence_top_at": "zone-boundary point k = (1, 0, −0.5)", "conduction_bottom_at": "Γ", "least_direct_gap_eV": 6.31, "least_direct_gap_at": "Γ", "band_gap_with_spin_orbit_eV": 6.17, "least_direct_gap_with_spin_orbit_eV": 6.31}, "ground_state": {"method": "r²SCAN", "program": "dft", "energy_above_hull_meV_per_atom": 0, "band_gap_eV": 5.22, "band_gap_with_spin_orbit_eV": 5.22, "magnetic_order": "none"}, "notes_on_the_results": {"on_the_method": {"known_error": "In our tests on 35 oxides of early transition metals to which it gave over 4 eV, HSE06's gap was always wider than the measured one, mostly an edge of absorption, by 1.0 eV on average."}}, "run_times": {"this_property": ["HSE06 single point with band energies, 2 runs (14 atoms): 13 s (16 k-points, bands at 1 k-point) and 22 s (3×3×3 k-mesh, bands at 6 k-points) on 16 vCPUs (AMD EPYC).", "HSE06+SOC single point with band energies (14 atoms, 16 k-points, bands at 1 k-point): 82 s on 16 vCPUs (AMD EPYC).", "Together these used 31 vCPU-minutes."]}}